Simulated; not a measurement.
{"formula": "Hf2Au", "space_group": "I4/mmm", "property": "an error bar on a formation energy", "method": {"name": "BEEF-vdW's ensemble, starting from the crystal as relaxed in r²SCAN", "program": "VASP 6.6.1", "settings": {"compare": "elements"}, "run_in": "BEEF-vdW", "as_run": ["Energies in BEEF-vdW, by VASP. Each spread is one standard deviation over its ensemble of functionals, with the structures and densities held.", "The crystal was relaxed again in BEEF-vdW, and its volume grew by 2.3%."], "by_quantity": ["formation energy: BEEF-vdW, with its ensemble's spread"], "in_general": "The crystal, its elements and competing phases are relaxed in BEEF-vdW, a trained functional with an ensemble of variants (Wellendorff et al., 2012). Of our 124 nonmagnetic compounds, 65% had a measured enthalpy within one spread. BEEF-vdW's formation enthalpies were 0.18 eV per atom too shallow for insulators, 0.12 for carbides, nitrides and borides, and about right for intermetallics. The spread misses errors that all variants share, as in NiO. VASP gives the energies, their parts, forces and stresses, and ASE makes the ensemble's members from the parts. Our own scripts step the structures to their minima, take differences between phases, and work out the members' spread and shares."}, "notes": ["Energies in BEEF-vdW, by VASP. Each spread is one standard deviation over its ensemble of functionals, with the structures and densities held.", "It wasn't set against any competing phase."], "structure": {"cell": {"a": 3.228, "c": 11.683}, "sites": [["Hf", "4e", 0, 0, 0.338], ["Au", "2a", 0, 0, 0]], "relaxed_in": "r²SCAN", "starting_structure": "a measured one from the Crystallography Open Database"}, "values": {"formation_energy_in_BEEF-vdW_in_eV_per_atom": -0.397, "spread_of_the_formation_energy_over_BEEF-vdW's_ensemble_in_eV_per_atom": 0.1}, "notes_on_the_results": {"notes": ["The crystal was relaxed again in BEEF-vdW, and its volume grew by 2.3%.", "Formation energy: −0.397 eV per atom, with a spread of 0.100, from hcp Hf (space group P6_3/mmc) and fcc Au (space group Fm-3m)."], "on_the_method": {"uncertainty_of_the_calculation": {"formation energy": "0.1 eV per atom"}}}, "run_times": {"this_calculation": ["VASP, BEEF-vdW single point (3 atoms, 72 k-points, light settings): 13 s on 16 vCPUs (AMD EPYC).", "The learned potential PET-OMat, finite-difference Hessian to precondition DFT's relaxation, 2 runs (3 atoms): 9 to 10 s each on 4 vCPUs (Intel Xeon).", "VASP, BEEF-vdW relaxation, 2 runs (3 atoms): 43 s (400 k-points, 3 steps) and 2.1 min (1,728 k-points, 4 steps) on 16 vCPUs.", "VASP, BEEF-vdW single point with its error ensemble, 3 runs: from 13 s (1 atom, 18×18×18 k-mesh) to 77 s (2 atoms, 3,179 k-points) on 16 vCPUs, summing to 2.2 min.", "Together these used 86 vCPU-minutes."]}}